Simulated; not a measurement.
{"series": "Films of SrAg5 (space group P6/mmm) with diffuse faces", "what_changes": "the face and the current's direction", "about": "These values are gathered from the members' own records, and the series may have further members that aren't given here. A pair of members is compared in the methods that have both. The methods disagree on it if two put it in opposite orders, each by more than any stated margin, and it's otherwise too close to tell if one is within that margin. Signs are counted likewise. A percentage is null where the mean size is within the margin. Agreement between methods doesn't show that they're right.", "quantities": [{"quantity": "the resistivity at 10 nm and 295 K, in µΩ cm", "methods_and_checks": ["Plane-wave PAW DFT, on perfect crystals, each at its functional's own 0 K lattice. Each film or square line is a flawless single crystal at 295 K, with the bulk's bands, and with walls that are assumed to scatter every electron diffusely. Grain boundaries, liners, surface states and confinement are left out, so the narrowest widths only show that model's limit. It's solved in the relaxation-time approximation, in which each state takes the transport time of the nearest patch of the Fermi surface in the bulk's full Boltzmann solution for scattering by phonons. A mean is over 192 evenly spread orientations, as for long grains in series. This model passed its lab check on elemental metals' films. With diffuse faces the main method differed from 16 measured rises in resistivity of thin single-crystal films, of 6 elemental metals and nearly all from one laboratory, by 39% on average (12 too low), where our limit for passing is 50%, and gave about half of the one magnet's. It differed from 12 less certain values by a factor of 1.5 on average. An earlier study of this model missed a stricter limit on more films. Lines are unchecked. No compound has a firm check. The indices count a conventional cell whose a, b and c are 5.70, 5.70 and 4.61 Å."], "members": [{"member": "(0001), with the current along [11-20]", "r²SCAN": 16.5, "PBEsol": 14.2, "RPBE": 18.8, "r²SCAN with spin–orbit coupling": 16.7}, {"member": "(0001), with the current at right angles to [11-20]", "r²SCAN": 16.5, "PBEsol": 14.2, "RPBE": 18.8, "r²SCAN with spin–orbit coupling": 16.7}, {"member": "(10-10), with the current along [0001]", "r²SCAN": 7.52, "PBEsol": 7.43, "RPBE": 8.02, "r²SCAN with spin–orbit coupling": 7.68}, {"member": "(10-10), with the current at right angles to [0001]", "r²SCAN": 15.2, "PBEsol": 13.7, "RPBE": 17.0, "r²SCAN with spin–orbit coupling": 15.5}, {"member": "(11-20), with the current along [0001]", "r²SCAN": 7.6, "PBEsol": 7.58, "RPBE": 8.07, "r²SCAN with spin–orbit coupling": 7.77}, {"member": "(11-20), with the current at right angles to [0001]", "r²SCAN": 18.3, "PBEsol": 16.9, "RPBE": 19.7, "r²SCAN with spin–orbit coupling": 18.6}, {"member": "(10-11), with the current along [-12-10]", "r²SCAN": 17.5, "PBEsol": 15.8, "RPBE": 19.5, "r²SCAN with spin–orbit coupling": 17.8}, {"member": "(10-11), with the current at right angles to [-12-10]", "r²SCAN": 15.8, "PBEsol": 15.1, "RPBE": 16.9, "r²SCAN with spin–orbit coupling": 16.1}], "agreement": {"margin": 0.1, "all methods": {"on_each_member's_sign": {"agree": 8, "disagree": 0}, "on_each_pair's_order": {"agree": 23, "disagree": 2, "too_close_to_tell": 3}}, "PBEsol against r²SCAN": {"on_each_member's_sign": {"agree": 8, "disagree": 0}, "on_each_pair's_order": {"agree": 24, "disagree": 2, "too_close_to_tell": 2}, "mean_difference": -1.25, "mean_absolute_difference_as_percent_of_the_mean_size": 8.7, "mean_absolute_difference_in_changes_between_members_as_percent_of_their_mean_size": 23.2}, "RPBE against r²SCAN": {"on_each_member's_sign": {"agree": 8, "disagree": 0}, "on_each_pair's_order": {"agree": 25, "disagree": 0, "too_close_to_tell": 3}, "mean_difference": 1.48, "mean_absolute_difference_as_percent_of_the_mean_size": 10.3, "mean_absolute_difference_in_changes_between_members_as_percent_of_their_mean_size": 19.2}, "r²SCAN with spin–orbit coupling against r²SCAN": {"on_each_member's_sign": {"agree": 8, "disagree": 0}, "on_each_pair's_order": {"agree": 26, "disagree": 0, "too_close_to_tell": 2}, "mean_difference": 0.241, "mean_absolute_difference_as_percent_of_the_mean_size": 1.7, "mean_absolute_difference_in_changes_between_members_as_percent_of_their_mean_size": 1.6}}}]}